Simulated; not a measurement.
{"formula": "C2H8BiGeNS4", "space_group": "P2_1", "property": "orbital make-up of the electronic states", "method": {"name": "r²SCAN+rVV10, with Löwdin's projections of the states", "program": "our DFT code", "known_error": "In our tests on 61 crystals, our DFT code and VASP agreed within 0.05 eV on a centre and 1 point on a share nine times in ten, but another choice of orbitals often changes a share by 10 to 60% of itself, and typically moves a centre by 0.1 eV, or by 0.3 for an early metal's d and 0.7 for a metal's p."}, "notes": ["Our DFT code projects the states on free atoms' orbitals, made orthogonal by Löwdin's method, and our own script averages over energy, so counts and shares are approximate.", "A shell's centre is the mean energy of the middle 80% of its filled states, over all its element's atoms, and its marks are the means around their 10% and 90% points. Its count includes its share of the bonds, so a formally empty shell has one too.", "Energies are from the valence-band top, and states are counted down to −12 eV, or −17 for Bi 6s and Ge 4s. A shell may have gaps between its marks, so its centre is a mean and needn't be a level. Weight in a distant band can pull a mark far out, and the centre too.", "The shares of the highest filled and the lowest empty state are means over any states that are degenerate with them. Those within 0.3 eV can differ, since a flatter band nearby can outweigh that state.", "The rest of the states lies in shells that aren't named, such as most elements' outer s, or in no orbital, as between the atoms.", "These states are calculated without spin–orbit coupling, which would split Bi 6p.", "The remaining notes are on the crystal's structure and ground state.", "Without spin–orbit coupling, the gap in r²SCAN+rVV10 of a compound of Pb, Bi or Po can be far wider than the real one, as it is in PbTe and Bi₂Te₃.", "With spin–orbit coupling a gap in r²SCAN+rVV10 is usually too narrow, so it needn't be nearer the real one than the gap without."], "caution": "Some of these results are doubtful; see the notes after them.", "values": {"filled_shells": {"N 2p": {"electrons_per_atom": 3.1, "centre_eV": -7.87, "lower_mark_eV": -9.6, "upper_mark_eV": -4.7}, "H 1s": {"electrons_per_atom": 0.6, "centre_eV": -5.86, "lower_mark_eV": -9.1, "upper_mark_eV": -4.6}, "Bi 6s": {"electrons_per_atom": 2.0, "centre_eV": -9.51, "lower_mark_eV": -13.1, "upper_mark_eV": -2.9}, "Bi 6p": {"electrons_per_atom": 1.9, "centre_eV": -2.94, "lower_mark_eV": -7.0, "upper_mark_eV": -1.4}, "Ge 4s": {"electrons_per_atom": 1.2, "centre_eV": -9.72, "lower_mark_eV": -14.0, "upper_mark_eV": -6.3}, "Ge 4p": {"electrons_per_atom": 1.9, "centre_eV": -5.11, "lower_mark_eV": -11.8, "upper_mark_eV": -2.1}, "C 2p": {"electrons_per_atom": 3.1, "centre_eV": -5.83, "lower_mark_eV": -8.5, "upper_mark_eV": -4.7}, "S 3p": {"electrons_per_atom": 4.6, "centre_eV": -1.69, "lower_mark_eV": -4.5, "upper_mark_eV": -0.3}}, "shares_within_0.3_eV_of_the_valence_band_top_percent": {"S 3p": 89, "Bi 6s": 6, "Bi 6p": 2, "the rest": 2}, "shares_within_0.3_eV_of_the_conduction_band_bottom_percent": {"Bi 6p": 50, "S 3p": 30, "Ge 4s": 8, "Ge 4p": 2, "H 1s": 1, "the rest": 9}, "shares_of_the_highest_filled_state_percent": {"S 3p": 88, "Bi 6s": 6, "Bi 6p": 2, "the rest": 2}, "shares_of_the_lowest_empty_state_percent": {"Bi 6p": 46, "S 3p": 32, "Ge 4s": 9, "Ge 4p": 2, "H 1s": 1, "the rest": 10}}, "structure": {"cell": {"a": 6.663, "b": 6.853, "c": 10.616, "beta": 106.26}, "sites": [["N", "2a", 0.1873, -0.0084, 0.3591], ["H", "2a", -0.0143, 0.1968, 0.4054], ["H", "2a", 0.033, 0.4556, 0.5349], ["H", "2a", 0.1404, 0.5113, 0.7052], ["H", "2a", 0.1743, 0.8492, 0.3222], ["H", "2a", 0.2176, 0.0811, 0.2882], ["H", "2a", 0.3656, 0.1456, 0.5241], ["H", "2a", 0.3506, 0.8899, 0.5471], ["H", "2a", 0.5104, -0.0158, 0.4507], ["Bi", "2a", 0.2644, 0.0789, 0.958], ["Ge", "2a", 0.2843, 0.5006, 0.1564], ["C", "2a", 0.0152, 0.5421, 0.617], ["C", "2a", 0.3664, 1.0033, 0.4786], ["S", "2a", 0.073, 0.5396, 0.2798], ["S", "2a", 0.0939, 0.4411, 0.9493], ["S", "2a", 0.4827, 0.2393, 0.1978], ["S", "2a", 0.4888, 0.7587, 0.1698]], "relaxed_in": "r²SCAN+rVV10", "starting_structure": "a calculated one from the Materials Project"}, "ground_state": {"method": "r²SCAN+rVV10", "program": "our DFT code", "energy_above_hull_meV_per_atom": 24, "magnetic_order": "none"}, "notes_on_the_results": {"notes": ["What a shell has below the lowest energy that is counted, as in the 2s bands of N, O and F, is left out, so its count can be short. That limit may run through a band here, so the marks and centres of Ge 4p may depend on it."]}, "run_times": {"this_property": ["Our DFT code, r²SCAN+rVV10 single point with density of states (34 atoms, 48 k-points, 432-point k-mesh for the density of states): 99 s on 16 vCPUs (AMD EPYC)."]}}